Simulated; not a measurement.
{"formula": "Ba2LaPaO6", "space_group": "P2_1/c", "property": "phonon spectrum", "method": {"name": "harmonic phonons by finite displacements in r²SCAN", "program": "The DFT code for the forces and phonopy 4.13 for the interpolation, with our own scripts for the force constants and sums", "known_error": "In our tests of r²SCAN on insulators without moments, the highest optical frequency at Γ, without any longitudinal shift, was typically 1.3% from the measured one (91 crystals) and the entropy at 298 K 1.2% (62), with nine in ten within about 6 and 4%, but one soft polar mode was 30% too low."}, "notes": ["The force constants are from frozen waves at 8 distinct wavevectors, on a superlattice that is at least 12 Å across.", "The LO–TO splitting is from Born charges and ε∞ found by perturbation theory with r²SCAN.", "The sums over the modes are given whether or not the crystal survives to each temperature, and leave out anharmonicity and thermal expansion.", "An instability between the calculated wavevectors could be missed, as could a weak one to a uniform strain.", "The Debye temperature is that of a Debye spectrum with the same mean frequency, and can lie far from the usual one, which rests on the sound waves.", "The dispersion's lines are in the reciprocal axes of the conventional cell, and run from Γ up to the wave that doubles the primitive cell. A point with * is interpolated, which is least sure for the lowest branches, and can make a real mode imaginary. At ζ = 0 the longitudinal modes have their shift for that direction.", "Wavevectors q are in the reciprocal axes of the conventional cell.", "The vibrations are calculated without spin–orbit coupling, which can shift them with such heavy atoms.", "The remaining notes are on the crystal's structure and ground state.", "Few compounds of Pa have been made, so a missing competing phase is likelier than usual.", "Where empty 5f levels set the gap, that in r²SCAN can be far narrower than a hybrid functional's, and we haven't tested it against measurement.", "With spin–orbit coupling a gap in r²SCAN is usually too narrow, so it needn't be nearer the real one than the gap without."], "values": {"has_imaginary_modes": false, "highest_frequency_cm-1": 698, "optical_frequencies_at_gamma_cm-1": [66, 69, 70, 75, 76, 83, 86, 89, 92, 94, 99, 101, 102, 105, 110, 113, 136, 136, 137, 152, 155, 158, 160, 168, 172, 181, 191, 197, 206, 221, 225, 237, 245, 246, 256, 266, 273, 278, 288, 294, 305, 316, 326, 336, 370, 380, 389, 392, 399, 401, 406, 414, 420, 439, 576, 682, 698], "frequencies_at_zone_boundary_cm-1": {"q = (0, 0, 1/2)": [45, 45, 47, 47, 64, 64, 78, 78, 83, 83, 88, 88, 95, 95, 106, 106, 120, 120, 129, 129, 138, 138, 144, 144, 167, 167, 170, 170, 188, 188, 199, 199, 225, 225, 228, 228, 254, 254, 277, 277, 293, 293, 311, 311, 333, 333, 352, 352, 385, 385, 392, 392, 404, 404, 422, 422, 592, 592, 689, 689], "q = (0, 1/2, 1/2)": [48, 48, 60, 60, 63, 63, 66, 66, 78, 78, 85, 85, 115, 115, 117, 117, 126, 126, 130, 130, 134, 134, 147, 147, 154, 154, 169, 169, 193, 193, 207, 207, 210, 210, 245, 245, 267, 267, 274, 274, 290, 290, 297, 297, 342, 342, 350, 350, 363, 363, 381, 381, 420, 420, 433, 433, 624, 624, 676, 676], "q = (1/2, 0, 0)": [53, 56, 57, 59, 66, 66, 68, 72, 73, 81, 81, 85, 99, 103, 103, 110, 116, 126, 128, 134, 136, 137, 145, 145, 153, 158, 166, 172, 176, 178, 209, 210, 211, 211, 242, 249, 259, 262, 263, 268, 275, 291, 298, 299, 347, 353, 354, 358, 361, 370, 380, 391, 423, 427, 427, 431, 620, 625, 676, 677], "q = (1/2, 1/2, 1/2)": [53, 53, 57, 57, 71, 71, 78, 78, 82, 82, 83, 83, 94, 94, 101, 101, 112, 112, 138, 138, 139, 139, 145, 145, 159, 159, 162, 162, 204, 204, 216, 216, 216, 216, 248, 248, 249, 249, 262, 262, 282, 282, 284, 284, 341, 341, 367, 367, 394, 394, 404, 404, 410, 410, 439, 439, 583, 583, 680, 680], "q = (1/2, 0, 1/2)": [53, 53, 60, 60, 70, 70, 71, 71, 79, 79, 88, 88, 95, 95, 106, 106, 111, 111, 129, 129, 137, 137, 149, 149, 155, 155, 163, 163, 193, 193, 200, 200, 222, 222, 232, 232, 263, 263, 270, 270, 280, 280, 297, 297, 352, 352, 357, 357, 371, 371, 399, 399, 414, 414, 427, 427, 613, 613, 679, 679], "q = (0, 1/2, 0)": [56, 56, 64, 64, 66, 66, 69, 69, 76, 76, 88, 88, 95, 95, 117, 117, 120, 120, 130, 130, 135, 135, 152, 152, 156, 156, 175, 175, 194, 194, 208, 208, 223, 223, 232, 232, 254, 254, 276, 276, 290, 290, 305, 305, 330, 330, 353, 353, 377, 377, 389, 389, 412, 412, 432, 432, 614, 614, 678, 678], "q = (1/2, 1/2, 0)": [59, 59, 64, 64, 72, 72, 73, 73, 78, 78, 81, 81, 96, 96, 96, 96, 119, 119, 132, 132, 140, 140, 148, 148, 160, 160, 163, 163, 199, 199, 213, 213, 228, 228, 239, 239, 250, 250, 263, 263, 281, 281, 289, 289, 347, 347, 360, 360, 376, 376, 409, 409, 424, 424, 431, 431, 598, 598, 676, 676]}, "dispersion_cm-1": {"(ζ, 0, 0)": {"ζ = 0": [0, 0, 0, 66, 69, 70, 75, 78, 83, 86, 89, 92, 94, 99, 102, 105, 105, 113, 118, 136, 136, 137, 153, 156, 158, 168, 172, 181, 181, 191, 198, 211, 221, 225, 237, 246, 247, 256, 268, 278, 288, 291, 305, 315, 316, 326, 336, 370, 380, 389, 392, 400, 401, 414, 415, 439, 576, 600, 682, 698], "ζ = 1/4*": [36, 40, 58, 59, 68, 71, 73, 77, 78, 84, 86, 92, 95, 100, 103, 103, 113, 118, 121, 123, 137, 138, 140, 153, 159, 169, 171, 175, 184, 191, 191, 212, 223, 227, 230, 237, 251, 254, 269, 273, 286, 288, 300, 306, 335, 344, 350, 362, 373, 377, 379, 409, 415, 416, 425, 426, 601, 607, 680, 690], "ζ = 1/2": [53, 56, 57, 59, 66, 66, 68, 72, 73, 81, 81, 85, 99, 103, 103, 110, 116, 126, 128, 134, 136, 137, 145, 145, 153, 158, 166, 172, 176, 178, 209, 210, 211, 211, 242, 249, 259, 262, 263, 268, 275, 291, 298, 299, 347, 353, 354, 358, 361, 370, 380, 391, 423, 427, 427, 431, 620, 625, 676, 677]}, "(0, ζ, 0)": {"ζ = 0": [0, 0, 0, 67, 69, 70, 76, 76, 83, 86, 89, 92, 94, 99, 101, 102, 110, 113, 118, 136, 137, 138, 152, 155, 160, 167, 172, 175, 182, 193, 197, 206, 225, 237, 245, 246, 256, 266, 269, 273, 278, 288, 294, 305, 316, 326, 336, 370, 380, 389, 392, 399, 406, 411, 420, 439, 576, 601, 682, 698], "ζ = 1/4*": [33, 35, 58, 67, 67, 72, 73, 78, 79, 82, 84, 91, 91, 95, 105, 106, 109, 118, 130, 133, 135, 139, 150, 155, 160, 165, 166, 179, 187, 201, 201, 208, 217, 221, 239, 242, 252, 266, 271, 276, 283, 291, 304, 311, 320, 324, 341, 364, 377, 381, 383, 401, 409, 416, 426, 435, 595, 607, 678, 692], "ζ = 1/2": [56, 56, 64, 64, 66, 66, 69, 69, 76, 76, 88, 88, 95, 95, 117, 117, 120, 120, 130, 130, 135, 135, 152, 152, 156, 156, 175, 175, 194, 194, 208, 208, 223, 223, 232, 232, 254, 254, 276, 276, 290, 290, 305, 305, 330, 330, 353, 353, 377, 377, 389, 389, 412, 412, 432, 432, 614, 614, 678, 678]}, "(0, 0, ζ)": {"ζ = 0": [0, 0, 0, 66, 69, 70, 75, 80, 83, 86, 89, 92, 94, 99, 102, 105, 109, 113, 115, 136, 136, 137, 153, 158, 160, 168, 172, 180, 181, 191, 202, 206, 221, 225, 237, 246, 248, 256, 273, 278, 288, 294, 303, 305, 316, 326, 336, 370, 380, 389, 392, 401, 403, 414, 419, 439, 576, 594, 682, 698], "ζ = 1/4*": [24, 25, 46, 62, 62, 67, 72, 73, 82, 88, 89, 92, 96, 102, 103, 108, 111, 117, 119, 132, 133, 136, 148, 160, 162, 168, 168, 176, 184, 193, 197, 204, 221, 225, 233, 237, 248, 259, 277, 277, 289, 297, 302, 315, 321, 332, 337, 366, 379, 389, 390, 401, 404, 411, 420, 430, 583, 594, 684, 695], "ζ = 1/2": [45, 45, 47, 47, 64, 64, 78, 78, 83, 83, 88, 88, 95, 95, 106, 106, 120, 120, 129, 129, 138, 138, 144, 144, 167, 167, 170, 170, 188, 188, 199, 199, 225, 225, 228, 228, 254, 254, 277, 277, 293, 293, 311, 311, 333, 333, 352, 352, 385, 385, 392, 392, 404, 404, 422, 422, 592, 592, 689, 689]}}, "density_of_states": {"bin_width_cm-1": 40, "percent_of_modes": [1, 15, 14, 12, 8, 9, 9, 6, 6, 6, 8, 0, 0, 0, 1, 2, 2, 2]}, "mean_frequency_cm-1": 235, "mean_frequency_by_element_cm-1": {"Ba": 95, "La": 140, "Pa": 154, "O": 311}, "debye_temperature_of_the_mean_frequency_K": 450, "widest_gap_cm-1": 137, "branch_groups": [{"branches": 56, "range_cm-1": [0, 439], "kinetic_energy_percent": {"O": 57, "Ba": 21, "La": 11, "Pa": 11}}, {"branches": 2, "range_cm-1": [576, 625], "kinetic_energy_percent": {"O": 96}}, {"branches": 2, "range_cm-1": [675, 698], "kinetic_energy_percent": {"O": 99}}], "zero_point_energy_meV_per_atom": 43.7, "vibrational_free_energy_meV_per_atom": {"50 K": 43, "100 K": 40, "200 K": 23, "298 K": -2, "600 K": -122, "1000 K": -338}, "vibrational_entropy_J_per_K_mol_atoms": {"50 K": 3.3, "100 K": 9.9, "200 K": 21.1, "298 K": 29.3, "600 K": 45.5, "1000 K": 57.9}, "isochoric_heat_capacity_J_per_K_mol_atoms": {"50 K": 6.3, "100 K": 12.8, "200 K": 19.3, "298 K": 21.8, "600 K": 24.0, "1000 K": 24.6}, "isochoric_specific_heat_at_298_K_J_per_g_K": 0.295, "mean_on_site_force_constant_N_per_m": {"Ba": 91, "La": 190, "Pa": 466, "O": 113}, "rms_displacement_along_one_axis_at_298_K_Å": {"Ba": 0.096, "La": 0.073, "Pa": 0.062, "O": 0.115}, "rms_displacement_along_one_axis_at_0_K_Å": {"Ba": 0.039, "La": 0.033, "Pa": 0.026, "O": 0.067}, "rms_displacement_by_axis_at_298_K_Å": {"Ba": {"a": 0.093, "b": 0.099, "c": 0.095}, "La": {"a": 0.073, "b": 0.072, "c": 0.075}, "Pa": {"a": 0.062, "b": 0.062, "c": 0.062}, "O": {"a": 0.111, "b": 0.118, "c": 0.114}}}, "structure": {"cell": {"a": 6.307, "b": 6.345, "c": 10.91, "beta": 125.12}, "sites": [["Ba", "4e", 0.2589, 0.031, 0.7498], ["La", "2a", 0, 0, 0], ["Pa", "2d", 0.5, 0, 0.5], ["O", "4e", 0.1737, 0.0279, 0.2636], ["O", "4e", 0.2727, 0.7007, 0.0463], ["O", "4e", 0.3515, 0.225, 0.051]], "relaxed_in": "r²SCAN", "starting_structure": "a calculated one from the Alexandria database"}, "ground_state": {"method": "r²SCAN", "program": "dft", "energy_above_hull_meV_per_atom": 0, "magnetic_order": "none"}, "notes_on_the_results": {"notes": ["The optical frequencies at Γ are without the shift of the longitudinal modes, which takes none above the highest.", "The zone's boundary is listed only where a wave doubles the cell. The softest mode there has 42% of its kinetic energy on Ba, 26% on Pa, 19% on La and 14% on O. O moves furthest."]}, "run_times": {"this_property": ["r²SCAN single point, 37 runs (20 atoms, 32 k-points): 38 to 49 s each on 4 vCPUs (Intel Xeon), summing to 27 min.", "r²SCAN single point, 108 runs (40 atoms, 16 k-points): 16 to 79 s each on 16 vCPUs (Intel Xeon), summing to 53 min.", "r²SCAN DFPT permittivity and Born charges with their ground state (20 atoms, 36 k-points, 4×4×4 k-mesh for the field's response in a reduced basis): 4.6 min on 16 vCPUs (Intel Xeon).", "phonopy, phonon spectrum and thermal properties from given force constants (20 atoms): 6 s on 4 vCPUs (AMD EPYC).", "phonopy, phonon density of states from given force constants (20 atoms): 3 s on 4 vCPUs (AMD EPYC).", "phonopy, phonon dispersion from given force constants (20 atoms): 2 s on 4 vCPUs (AMD EPYC).", "Together these used 17 vCPU-hours."]}}